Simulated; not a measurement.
{"formula": "Dy3NTe3", "space_group": "P2_1/c", "property": "orbital make-up of the electronic states", "method": {"name": "r²SCAN+rVV10, with Löwdin's projections of the states", "program": "our DFT code", "known_error": "In our tests on 61 crystals, our DFT code and VASP agreed within 0.05 eV on a centre and 1 point on a share nine times in ten, but another choice of orbitals often changes a share by 10 to 60% of itself, and typically moves a centre by 0.1 eV, or by 0.3 for an early metal's d and 0.7 for a metal's p."}, "notes": ["Our DFT code projects the states on free atoms' orbitals, made orthogonal by Löwdin's method, and our own script averages over energy, so counts and shares are approximate.", "A shell's centre is the mean energy of the middle 80% of its filled states, over all its element's atoms, and its marks are the means around their 10% and 90% points. Its count includes its share of the bonds, so a formally empty shell has one too.", "What a shell has below the lowest energy that is counted, as in the 2s bands of N, O and F, is left out, so its count can be short.", "Energies are from the valence-band top, and states are counted down to −12 eV, or −17 for Te 5s. A shell may have gaps between its marks, so its centre is a mean and needn't be a level. Weight in a distant band can pull a mark far out, and the centre too.", "The shares of the highest filled and the lowest empty state are means over any states that are degenerate with them. Those within 0.3 eV can differ, since a flatter band nearby can outweigh that state.", "The rest of the states lies in shells that aren't named, such as most elements' outer s, or in no orbital, as between the atoms. Most metals' empty p shells aren't projected on, so their neighbours' counts and shares take in part of that weight.", "The d shell of Dy is wide enough to take in part of the neighbours' states, so its weight in the filled states can be too high.", "These states are calculated without spin–orbit coupling, which would split Te 5p.", "The remaining notes are on the crystal's structure and ground state.", "Dy is calculated as trivalent, with its 4f electrons held in the core, so their moment and levels are left out. Its PAW file is pslibrary's, regenerated with an added f projector that was set by agreement with VASP.", "The gap in r²SCAN+rVV10 is typically 20 to 30% too narrow, by our tests.", "With spin–orbit coupling a gap in r²SCAN+rVV10 is usually too narrow, so it needn't be nearer the real one than the gap without.", "The ground state's values with spin–orbit coupling are our DFT code's without it, plus the changes that VASP finds in r²SCAN, since our DFT code can't add it with our PAW files that hold 4f electrons in the core."], "caution": "The crystal's structure or ground state is in some doubt; see the notes after the results.", "structure": {"cell": {"a": 8.056, "b": 11.887, "c": 8.602, "beta": 109.09}, "sites": [["Dy", "4e", 0.1021, 0.0229, 0.3612], ["Dy", "4e", 0.2676, 0.7094, 0.1555], ["Dy", "4e", 0.3403, 0.0885, 0.7952], ["N", "4e", 0.1736, 0.5347, 0.1237], ["Te", "4e", 0.0079, 0.234, 0.6873], ["Te", "4e", 0.2745, 0.5196, 0.5841], ["Te", "4e", 0.4537, 0.1901, 0.5162]], "relaxed_in": "r²SCAN+rVV10", "starting_structure": "a calculated one from the Materials Project"}, "values": {"filled_shells": {"Dy 5d": {"electrons_per_atom": 1.8, "centre_eV": -2.83, "lower_mark_eV": -7.8, "upper_mark_eV": -1.3}, "N 2p": {"electrons_per_atom": 4.1, "centre_eV": -2.72, "lower_mark_eV": -3.9, "upper_mark_eV": -1.5}, "Te 5s": {"electrons_per_atom": 1.7, "centre_eV": -10.66, "lower_mark_eV": -11.1, "upper_mark_eV": -9.8}, "Te 5p": {"electrons_per_atom": 4.6, "centre_eV": -2.19, "lower_mark_eV": -3.8, "upper_mark_eV": -0.8}}, "shares_within_0.3_eV_of_the_valence_band_top_percent": {"Te 5p": 84, "Dy 5d": 9, "N 2p": 5, "the rest": 3}, "shares_within_0.3_eV_of_the_conduction_band_bottom_percent": {"Dy 5d": 84, "Te 5p": 7, "N 2p": 1, "Te 5s": 1, "the rest": 7}, "shares_of_the_highest_filled_state_percent": {"Te 5p": 88, "Dy 5d": 5, "N 2p": 4, "the rest": 3}, "shares_of_the_lowest_empty_state_percent": {"Dy 5d": 83, "Te 5p": 7, "N 2p": 1, "Te 5s": 1, "the rest": 9}}, "ground_state": {"method": "r²SCAN+rVV10", "program": "our DFT code", "energy_above_hull_meV_per_atom": 0, "magnetic_order_without_4f_moments": "none"}, "notes_on_the_results": {"notes": ["The remaining notes are on the crystal's structure and ground state.", "Learned potentials relaxed some other structures of this formula and put them higher, and DFT didn't calculate them, so one may still be lower.", "The ground state's band edges weren't searched for again with spin–orbit coupling, so its gap with that may be too wide."]}, "run_times": {"this_property": ["Our DFT code, r²SCAN+rVV10 single point with density of states (28 atoms, 36 k-points, 280-point k-mesh for the density of states): 2.0 min on 16 vCPUs (AMD EPYC)."]}}